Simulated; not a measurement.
{"material": "amorphous P₀.₅Sc₀.₅O₁.₇₁N₀.₁₉ on 4H-SiC", "family": "amorphous insulators on GaN and silicon carbide", "design": {"channel": "4H-SiC", "host": "P", "guest": "Sc", "share": 0.5, "nitrogen": 0.1}, "what": "one cell of amorphous P₀.₅Sc₀.₅O₁.₇₁N₀.₁₉", "formula": "Sc19N8O64P19", "method": "Quenched from the melt with the learned potential PET-MAD, which also gave the vibrations, and relaxed with its cell in r²SCAN (our DFT code). The gap with vibrations is from one snapshot, so its difference from the gap at rest is noisy. A gap is at Γ. It passes over one filled level for every 20 anions, and up to as many empty ones that are spread over fewer than ten atoms. The optical permittivity is from r²SCAN in VASP.", "check_against_measurements": {"summary": "Barriers for holes were compared with 18 photoemission values from three groups, mostly of simple oxides on GaN. A change of insulator within one group's values was 0.63 eV off, against 1.03 eV for predicting no change, but among the metal oxides alone it was hardly better than predicting no change. Barriers for electrons failed the same check (1.6 eV off, no better than no change), and oxynitrides, the interface's own dipole and the other properties are unchecked.", "properties": {"barrier for holes": {"bar": "missed, with an error in a change of 0.63 eV, where 0.5 was allowed and predicting no change gives 1.03", "least_change_taken_as_resolved": "0.65 eV"}}, "failed": {"barrier for electrons": "an error in a change of 1.63 eV, against a bar of 0.50 and 1.60 for predicting no change"}}, "known_limit": "Against 12 measured cases on GaN and SiC, ten of this method's conduction edges were within about 0.8 eV, as often high as low. MgO's was about 3 eV too low, and that of an oxide of Al and Ti 1.5 eV too high. So a change in the barrier for electrons between insulators was no better than predicting none.", "caveats": ["By our own rule, a cell is partly crystallised if its cations' strongest Bragg peak is over half a perfect crystal's. Glassy ones have 0.15 to 0.4 of it, and some lie between.", "The hybrid's gaps of these glasses can miss those of real films by about 2 eV either way. Silica's is 9.9 eV against a measured 8.9 (Afanas'ev and Stesmans, 2000), and MgO's barriers on GaN are 2.3 eV for holes and 0.1 for electrons, against a measured 1.2 and 2.8 (Supardan and colleagues, 2019)."], "quench_ps": 14.7, "partly_crystallised": false, "density_g_cm3": 2.555, "optical_permittivity_zz": 2.739, "gap_ev": {"r2scan": 4.596, "hse06": 5.836, "dielectric_dependent_pbe0": 7.78, "dielectric_dependent_pbe0_with_vibrations": 7.349}, "cations": {"P": {"anions_around": 3.947, "median_bond_angstrom": 1.544}, "Sc": {"anions_around": 5.632, "median_bond_angstrom": 2.125}}, "largest_force_left_ev_angstrom": 0.058, "structure_from_learned_potential": {"lattice_angstrom": [[11.937, 0.0, 0.0], [0.0, 11.937, 0.0], [0.0, 0.0, 11.937]], "sites_fractional": [["P", 0.4552, 0.378, 0.2505], ["O", 0.5855, 0.9228, 0.0699], ["O", 0.1416, 0.354, 0.3679], ["P", 0.5653, 0.1182, 0.8157], ["O", 0.943, 0.3606, 0.1545], ["O", 0.63, 0.4285, 0.5629], ["O", 0.1856, 0.9596, 0.0266], ["Sc", 0.6369, 0.6634, 0.7831], ["O", 0.8375, 0.4304, 0.6066], ["O", 0.1672, 0.1096, 0.1746], ["O", 0.5418, 0.8278, 0.4397], ["O", 0.0439, 0.7149, 0.2111], ["O", 0.4211, 0.7603, 0.2823], ["O", 0.6716, 0.182, 0.8407], ["Sc", 0.4249, 0.0967, 0.3003], ["P", 0.8363, 0.743, 0.9977], ["O", 0.7829, 0.2774, 0.2562], ["O", 0.7754, 0.6111, 0.4378], ["P", 0.5418, 0.9115, 0.7087], ["Sc", 0.369, 0.5954, 0.3812], ["O", 0.5623, 0.5499, 0.0322], ["P", 0.7227, 0.4675, 0.6485], ["Sc", 0.2196, 0.9915, 0.4539], ["O", 0.4255, 0.8879, 0.7493], ["Sc", 0.6608, 0.4821, 0.3662], ["O", 0.3752, 0.2818, 0.5714], ["O", 0.7077, 0.4019, 0.0226], ["O", 0.3564, 0.7449, 0.4811], ["O", 0.4048, 0.2612, 0.2144], ["Sc", 0.8906, 0.6533, 0.2876], ["Sc", 0.4182, 0.1194, 0.5716], ["O", 0.3305, 0.4802, 0.4888], ["O", 0.3679, 0.4832, 0.7319], ["O", 0.8248, 0.7031, 0.113], ["P", 0.2542, 0.0508, 0.0823], ["P", 0.4458, 0.6072, 0.9864], ["N", 0.3584, 0.4746, 0.2345], ["Sc", 0.8489, 0.1437, 0.1745], ["O", 0.0968, 0.9867, 0.3309], ["N", 0.7309, 0.6037, 0.656], ["O", 0.931, 0.8121, 0.9585], ["Sc", 0.7581, 0.3136, 0.8849], ["P", 0.9514, 0.1868, 0.9339], ["O", 0.5076, 0.3432, 0.0081], ["O", 0.9782, 0.0724, 0.8834], ["P", 0.0166, 0.7886, 0.5318], ["P", 0.0567, 0.0559, 0.234], ["Sc", 0.261, 0.8519, 0.6879], ["Sc", 0.449, 0.4308, 0.5937], ["O", 0.7891, 0.0082, 0.4024], ["P", 0.8582, 0.383, 0.2506], ["N", 0.0384, 0.5294, 0.2938], ["O", 0.7462, 0.0149, 0.1686], ["Sc", 0.4464, 0.8556, 0.1404], ["Sc", 0.8979, 0.5872, 0.5598], ["P", 0.4027, 0.6062, 0.7423], ["O", 0.0498, 0.2237, 0.0071], ["Sc", 0.0621, 0.9311, 0.9156], ["O", 0.5634, 0.9657, 0.2681], ["N", 0.7978, 0.4984, 0.2549], ["O", 0.5015, 0.6169, 0.6541], ["O", 0.2967, 0.1412, 0.4073], ["O", 0.4768, 0.3647, 0.3765], ["O", 0.9328, 0.3653, 0.3659], ["O", 0.034, 0.4812, 0.5076], ["O", 0.2165, 0.3833, 0.1016], ["N", 0.3461, 0.5259, 0.0099], ["O", 0.8438, 0.819, 0.32], ["O", 0.3079, 0.6884, 0.7247], ["O", 0.4895, 0.1082, 0.9157], ["O", 0.0022, 0.1696, 0.2657], ["O", 0.7393, 0.8399, 0.5031], ["Sc", 0.092, 0.2884, 0.152], ["O", 0.2787, 0.1532, 0.0102], ["O", 0.6067, 0.9912, 0.7937], ["Sc", 0.3006, 0.321, 0.4301], ["O", 0.2903, 0.0039, 0.5992], ["O", 0.5426, 0.9775, 0.5988], ["O", 0.5238, 0.1138, 0.4339], ["O", 0.1342, 0.8403, 0.5407], ["O", 0.9422, 0.8968, 0.496], ["O", 0.9778, 0.0059, 0.1494], ["O", 0.149, 0.8858, 0.7953], ["O", 0.8436, 0.182, 0.0098], ["O", 0.9177, 0.2749, 0.8468], ["O", 0.6947, 0.4216, 0.7675], ["O", 0.5478, 0.5943, 0.4093], ["O", 0.3661, 0.934, 0.3832], ["P", 0.2828, 0.4909, 0.1194], ["P", 0.4202, 0.8169, 0.399], ["O", 0.5713, 0.1278, 0.143], ["N", 0.476, 0.6266, 0.8567], ["O", 0.9712, 0.7337, 0.6374], ["N", 0.5749, 0.4132, 0.2], ["P", 0.1232, 0.6255, 0.2524], ["O", 0.7498, 0.7119, 0.914], ["P", 0.8295, 0.8883, 0.424], ["P", 0.5902, 0.4225, 0.0657], ["Sc", 0.6425, 0.6898, 0.5177], ["P", 0.0434, 0.4361, 0.3904], ["N", 0.362, 0.0113, 0.1472], ["O", 0.4398, 0.7203, 0.0462], ["O", 0.2141, 0.6538, 0.335], ["O", 0.617, 0.8082, 0.6998], ["P", 0.6209, 0.0097, 0.157], ["O", 0.9924, 0.7004, 0.4415], ["O", 0.1923, 0.586, 0.1422], ["Sc", 0.4403, 0.1913, 0.0472], ["Sc", 0.6218, 0.9815, 0.443], ["O", 0.5045, 0.1623, 0.7144]]}, "structure_after_r2scan": {"lattice_angstrom": [[12.066, -0.068, 0.201], [-0.068, 11.572, 0.637], [0.201, 0.637, 12.041]], "sites_fractional": [["P", 0.4838, 0.3731, 0.2606], ["O", 0.574, 0.8959, 0.0934], ["O", 0.1295, 0.3388, 0.4313], ["P", 0.57, 0.1649, 0.795], ["O", 0.9475, 0.3533, 0.1679], ["O", 0.5984, 0.4395, 0.6075], ["O", 0.2223, 0.9861, 0.9899], ["Sc", 0.633, 0.6578, 0.8035], ["O", 0.8021, 0.4252, 0.6447], ["O", 0.1699, 0.0984, 0.1507], ["O", 0.5223, 0.8437, 0.4414], ["O", 0.0628, 0.7044, 0.2094], ["O", 0.4229, 0.7702, 0.2791], ["O", 0.6753, 0.2258, 0.8198], ["Sc", 0.4119, 0.0935, 0.2964], ["P", 0.8458, 0.7361, 0.9933], ["O", 0.778, 0.2672, 0.2681], ["O", 0.7641, 0.6058, 0.4401], ["P", 0.5612, 0.9392, 0.7255], ["Sc", 0.3779, 0.5824, 0.3906], ["O", 0.5702, 0.5731, 0.0149], ["P", 0.6944, 0.4817, 0.6765], ["Sc", 0.202, 0.9953, 0.439], ["O", 0.4349, 0.9441, 0.728], ["Sc", 0.6626, 0.486, 0.3665], ["O", 0.3425, 0.2381, 0.5786], ["O", 0.7418, 0.454, 0.034], ["O", 0.3496, 0.7292, 0.4758], ["O", 0.4561, 0.2578, 0.2098], ["Sc", 0.9028, 0.6489, 0.285], ["Sc", 0.4152, 0.0856, 0.5926], ["O", 0.3511, 0.4512, 0.4996], ["O", 0.3776, 0.4886, 0.7233], ["O", 0.8385, 0.6949, 0.1131], ["P", 0.2719, 0.0722, 0.061], ["P", 0.4386, 0.5986, 0.9872], ["N", 0.3664, 0.4471, 0.2639], ["Sc", 0.8242, 0.128, 0.1934], ["O", 0.1028, 0.9521, 0.3085], ["N", 0.716, 0.6208, 0.6559], ["O", 0.9375, 0.8133, 0.9456], ["Sc", 0.7469, 0.3355, 0.9111], ["P", 0.9426, 0.204, 0.9346], ["O", 0.5714, 0.352, 0.0089], ["O", 0.9689, 0.0879, 0.8921], ["P", 0.0007, 0.785, 0.5254], ["P", 0.0676, 0.0129, 0.1998], ["Sc", 0.2271, 0.8476, 0.6854], ["Sc", 0.4358, 0.3739, 0.6239], ["O", 0.7926, 0.0175, 0.3647], ["P", 0.8635, 0.3691, 0.2644], ["N", 0.0423, 0.5127, 0.3101], ["O", 0.7489, 0.988, 0.1472], ["Sc", 0.4194, 0.8501, 0.1218], ["Sc", 0.8736, 0.581, 0.5664], ["P", 0.403, 0.6164, 0.736], ["O", 0.0492, 0.2474, 0.9847], ["Sc", 0.0644, 0.9451, 0.9293], ["O", 0.574, 0.0087, 0.2624], ["N", 0.8124, 0.4903, 0.2734], ["O", 0.5018, 0.6627, 0.6581], ["O", 0.2722, 0.1463, 0.3712], ["O", 0.5188, 0.3513, 0.3811], ["O", 0.9349, 0.3296, 0.3756], ["O", 0.9875, 0.4617, 0.5195], ["O", 0.2214, 0.3555, 0.1515], ["N", 0.3663, 0.4894, 0.038], ["O", 0.8541, 0.8223, 0.3038], ["O", 0.3009, 0.6921, 0.7234], ["O", 0.4766, 0.1765, 0.8793], ["O", 0.9891, 0.1161, 0.2206], ["O", 0.728, 0.8411, 0.4739], ["Sc", 0.0833, 0.269, 0.1353], ["O", 0.2952, 0.1947, 0.0071], ["O", 0.6039, 0.0318, 0.8038], ["Sc", 0.2895, 0.3089, 0.4358], ["O", 0.2732, 0.9905, 0.5823], ["O", 0.6002, 0.9863, 0.6068], ["O", 0.4908, 0.094, 0.4402], ["O", 0.115, 0.8402, 0.5395], ["O", 0.9293, 0.8975, 0.4786], ["O", 0.0275, 0.9463, 0.1102], ["O", 0.1361, 0.8909, 0.8023], ["O", 0.8456, 0.1935, 0.0265], ["O", 0.8985, 0.2986, 0.8499], ["O", 0.6669, 0.4637, 0.8058], ["O", 0.5471, 0.5986, 0.403], ["O", 0.3426, 0.9305, 0.3702], ["P", 0.293, 0.4644, 0.1492], ["P", 0.4088, 0.8178, 0.3943], ["O", 0.6008, 0.117, 0.0742], ["N", 0.4589, 0.6228, 0.8566], ["O", 0.9486, 0.7268, 0.633], ["N", 0.5869, 0.4432, 0.1978], ["P", 0.1331, 0.6076, 0.2614], ["O", 0.7629, 0.6989, 0.9164], ["P", 0.8268, 0.8905, 0.3988], ["P", 0.6201, 0.4519, 0.068], ["Sc", 0.626, 0.687, 0.5137], ["P", 0.0284, 0.4151, 0.4147], ["N", 0.3756, 0.0274, 0.1303], ["O", 0.4105, 0.7093, 0.0404], ["O", 0.2213, 0.6321, 0.3408], ["O", 0.6151, 0.8293, 0.7705], ["P", 0.6242, 0.0011, 0.1415], ["O", 0.9879, 0.697, 0.441], ["O", 0.2074, 0.5663, 0.1567], ["Sc", 0.4627, 0.2104, 0.0368], ["Sc", 0.62, 0.9915, 0.4358], ["O", 0.5257, 0.2004, 0.679]]}, "run_times": ["r²SCAN and HSE06 on the channel's crystal in our DFT code (8 atoms): 8 s on 16 vCPUs (Intel Xeon).", "melt, quench and vibrations of the glass with PET-MAD, 6 runs (110 atoms): 1,606 to 2,238 s each on 4 vCPUs (AMD EPYC).", "r²SCAN relaxation of the glass in our DFT code, 6 runs (110 atoms): 210 to 949 s each on 16 vCPUs (AMD EPYC).", "levels of the glass in our DFT code, once with HSE06 and twice with dielectric-dependent PBE0, 6 runs (110 atoms): 282 to 519 s each on 16 vCPUs (AMD EPYC, Intel Xeon).", "melt and quench of the insulator on the channel with PET-MAD, 10 runs (284 atoms): 813 to 2,156 s each on 16 vCPUs (AMD EPYC, Intel Xeon).", "r²SCAN relaxation of the stack in our DFT code, 10 runs (380 atoms): 261 to 883 s each on 16 vCPUs (AMD EPYC, Intel Xeon)."]}